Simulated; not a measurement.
{"formula": "MnCuAu4", "space_group": "P4/mmm", "property": "Bader charges", "method": {"name": "r²SCAN, with Bader's analysis of the density", "program": "our DFT code", "known_error": "In our tests on over 100 crystals, our DFT code's and VASP's mean charges of an element differed by 0.01 e in the median, and by about 0.3 e at most, in perchlorates, where our DFT code's match a calculation with all the electrons."}, "notes": ["Sites are numbered by element in the order of the structure's list, and are given only where an element's atoms differ by 0.05 e or more.", "A Bader charge is not an oxidation state: in a salt it's usually smaller, and in an alloy it also counts how the atoms share the space.", "Our own script averages the atoms' charges, and gives any maximum of the density on a bond between two like atoms of a non-metal or metalloid to those atoms.", "Electrons between the atoms, as in an electride, count as an atom's unless the density has a maximum there.", "The values leave out spin–orbit coupling.", "The remaining notes are on the crystal's structure and ground state.", "r²SCAN can give a metal moments that are too large, or that the real one lacks, and can choose the wrong order."], "values": {"mean_charges_e": {"Mn": 1.06, "Cu": 0.41, "Au": -0.37}, "charges_of_unlike_sites_e": {"Au1": -0.26, "Au2": -0.48}, "mean_basin_volumes_Å3": {"Mn": 10.7, "Cu": 11.2, "Au": 18.9}}, "structure": {"cell": {"a": 3.296, "c": 8.963}, "sites": [["Mn", "1a", 0, 0, 0], ["Cu", "1d", 0.5, 0.5, 0.5], ["Au", "2g", 0, 0, 0.3458], ["Au", "2h", 0.5, 0.5, 0.1622]], "relaxed_in": "r²SCAN", "starting_structure": "a calculated one from the Open Quantum Materials Database"}, "ground_state": {"method": "r²SCAN", "program": "our DFT code", "energy_above_hull_meV_per_atom": 29, "magnetic_order": "antiferromagnetic"}, "run_times": {"this_property": ["Our DFT code, r²SCAN single point with Bader charges (12 atoms, 484 k-points, spin-polarised): 38 s on 16 vCPUs (AMD EPYC)."]}}